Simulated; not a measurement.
{"formula": "Cu2CdGeTeS3", "space_group": "Cm", "property": "piezoelectric response", "method": {"name": "r²SCAN, from the Berry phases and stresses of strained cells, the Born charges and the vibrations at Γ, at 0 K", "program": "dft", "known_error": "In our tests of r²SCAN on three crystals like wurtzite, d₃₃ was 2 to 20% from the measured one, and a soft crystal's coefficients, or those whose electrons' and atoms' parts largely cancel, can be much further off."}, "notes": ["The coefficients are the independent ones of one domain, in Voigt's notation, with x along a and y in the plane of a and b. e is for a held strain, and d for a free crystal.", "The values leave out spin–orbit coupling.", "The remaining notes are on the crystal's structure and ground state.", "r²SCAN puts Cu's and Ag's filled d levels too high, so such a compound's gap is typically 0.6 to 1.1 eV too narrow, and can close."], "values": {"largest_longitudinal_e_C_per_m2": 0.24, "largest_longitudinal_d_pC_per_N": 4.0, "largest_shear_d_pC_per_N": 6.2, "size_of_hydrostatic_d_pC_per_N": 0.6, "largest_longitudinal_g_mV_m_per_N": 36.3, "largest_thickness_coupling_k2_percent": 0.4, "largest_shear_thickness_coupling_k2_percent": 1.0, "largest_clamped_film_e31f_C_per_m2": 0.2, "largest_harvesting_figure_GPa": 0.4, "e_C_per_m2": {"e11": 0.01, "e12": -0.02, "e13": -0.07, "e15": 0.2, "e24": -0.13, "e26": -0.03, "e31": 0.06, "e32": -0.1, "e33": 0.12, "e35": -0.02}, "d_pC_per_N": {"d11": 0.7, "d12": 0.3, "d13": -1.5, "d15": 5.4, "d24": -3.6, "d26": -2.0, "d31": -0.2, "d32": -2.6, "d33": 3.3, "d35": -0.7}, "elastic_constants_GPa": {"C11": 118, "C12": 36.7, "C13": 55.3, "C22": 111, "C23": 59.4, "C33": 86.8, "C44": 36.3, "C55": 37.1, "C66": 17.0, "C15": -0.1, "C25": 0.3, "C35": 0.9, "C46": -1.0}}, "structure": {"cell": {"a": 8.033, "b": 7.992, "c": 6.672, "beta": 125.58}, "sites": [["Cu", "4b", 0, 0.2234, 0], ["Cd", "2a", 0.4881, 0, 0.4547], ["Ge", "2a", 0.9656, 0, 0.4669], ["Te", "2a", 0.3575, 0, 0.7596], ["S", "2a", 0.8784, 0, 0.7346], ["S", "4b", 0.3474, 0.2754, 0.2073]], "relaxed_in": "r²SCAN", "starting_structure": "a calculated one from the Open Quantum Materials Database"}, "ground_state": {"method": "r²SCAN", "program": "dft", "energy_above_hull_meV_per_atom": 41, "magnetic_order": "none"}, "notes_on_the_results": {"notes": ["The longitudinal e is largest in size along (x, y, z) = (−0.69, 0.00, 0.72), at +0.24 C/m². Of that, −0.60 comes from the electrons with the atoms held, and +0.84 from the atoms' shifts.", "A plate's most nearly longitudinal thickness vibration has a coupling k² of up to 0.4%, with the plate's normal along (x, y, z) = (−0.65, 0.00, 0.76). Along it, the static permittivity with the cell held is 12.4, and the stiffness against stretching is 112 GPa. A shear thickness vibration's k² is up to 1.0%, with the normal along (x, y, z) = (−0.99, 0.00, 0.14). Its motion is along (x, y, z) = (0.16, 0.00, 0.99), with an e of 0.20 C/m² in size and a stiffness at zero field of 35.7 GPa. The static permittivity along that normal is 12.4.", "In a film that its substrate holds in the plane, the transverse coefficient e₃₁,f, which is the charge on its faces for a stretch in the plane, is up to 0.20 C/m² in size, with the film's normal along (x, y, z) = (−0.66, 0.00, 0.75). With that normal, e₃₁,f is −0.20 C/m² for a stretch along (x, y, z) = (0.00, 1.00, 0.00), against −0.16 for one across that. Of the −0.20, +0.50 comes from the electrons with the atoms held, and −0.70 from the atoms' shifts. The harvesting figure e₃₁,f²/ε is up to 0.4 GPa, with the normal along (x, y, z) = (−0.66, 0.00, 0.75), where the film's relative permittivity is 12.5.", "In size, the largest longitudinal d is 4.0 pC/N, along (x, y, z) = (−0.46, 0.00, 0.89). The largest voltage coefficient g of a plate with electrodes on its faces, which is d over the free crystal's permittivity, both along its normal, is 36.3 mV m/N, along (x, y, z) = (−0.45, 0.00, 0.89). The largest shear coefficient of any cut is 6.2 pC/N in size, with the field along (x, y, z) = (−0.96, 0.00, 0.29), and the shear in a plane that contains the field. The hydrostatic coefficient, which is the polarisation that an equal pressure on all sides gives, is 0.6 pC/N in size."]}, "run_times": {"this_property": ["r²SCAN DFPT Γ-point phonons, permittivity and Born charges with their ground state (8 atoms, 245 k-points, further k-points of its own for the field's response): 3.0 min on 16 vCPUs (AMD EPYC).", "r²SCAN single point with Berry-phase polarisation, 9 runs (8 atoms, 448 k-points): 40 to 53 s each on 16 vCPUs (AMD EPYC), summing to 7.1 min.", "Together these used 2.7 vCPU-hours."]}}